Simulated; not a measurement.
{"formula": "RhBO3", "space_group": "R-3c", "property": "electric field gradients and quadrupole couplings", "method": {"name": "r²SCAN", "program": "dft", "known_error": "In our tests on 74 crystals, 83 quadrupole couplings of various elements lay typically 10% from the measured ones, and within 25% four times in five, though small ones can be far off."}, "notes": ["The gradients are for atoms at rest. Vzz is the tensor's principal value of largest size. A coupling is the size of eQVzz/h, for the isotope's tabulated quadrupole moment Q (Stone, IAEA, INDC(NDS)-0833, 2021).", "The remaining notes are on the crystal's structure and ground state.", "In our tests on compounds of Rh, Ir, Pd, Pt or Au with oxygen or a halogen, the gap in r²SCAN was typically 30 to 50% narrower than HSE06's, which may itself be too wide."], "values": {"sites": {"Rh": {"Vzz_1e21_V_per_m2": -0.54, "asymmetry": 0.0}, "B": {"Vzz_1e21_V_per_m2": 2.62, "asymmetry": 0.0, "Vzz_axis": "along c", "isotope": "11B", "quadrupole_coupling_size_MHz": 2.57, "highest_NQR_line_MHz": 1.29}, "O": {"Vzz_1e21_V_per_m2": -12.0, "asymmetry": 0.14, "isotope": "17O", "quadrupole_coupling_size_MHz": 7.46, "highest_NQR_line_MHz": 2.23}}}, "structure": {"cell": {"a": 4.651, "c": 14.433}, "sites": [["Rh", "6b", 0, 0, 0], ["B", "6a", 0, 0, 0.25], ["O", "18e", 0.295, 0, 0.25]], "relaxed_in": "r²SCAN", "starting_structure": "a calculated one from the Materials Cloud three-dimensional crystals database, as copied in the data set Massive Atomic Diversity"}, "ground_state": {"method": "r²SCAN", "program": "dft", "energy_above_hull_meV_per_atom": 0, "magnetic_order": "none"}, "notes_on_the_results": {"notes": ["By Löwdin's projections, B's p orbital along the axis of Vzz holds 0.52 electrons, and the two across it 0.64 each on average. These counts move charge from anions to cations, so they compare only between sites with like neighbours, and to about 0.03 electron. So small an imbalance says little about the gradient."]}, "run_times": {"this_property": ["r²SCAN single point with electric field gradients (10 atoms, 448 k-points): 8 s on 4 vCPUs (AMD EPYC).", "r²SCAN single point (10 atoms, 448 k-points): 7 s on 4 vCPUs (AMD EPYC).", "Together these used 60 vCPU-seconds."]}}